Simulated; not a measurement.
{"formula": "LiCuCO3", "space_group": "Ibca", "property": "Bader charges", "method": {"name": "r²SCAN, with Bader's analysis of the density", "program": "our DFT code", "known_error": "In our tests on over 100 crystals, our DFT code's and VASP's mean charges of an element differed by 0.01 e in the median, and by about 0.3 e at most, in perchlorates, where our DFT code's match a calculation with all the electrons."}, "notes": ["Sites are numbered by element in the order of the structure's list, and are given only where an element's atoms differ by 0.05 e or more.", "A Bader charge is not an oxidation state: in a salt it's usually smaller, and in an alloy it also counts how the atoms share the space.", "Our own script averages the atoms' charges, and gives any maximum of the density on a bond between two like atoms of a non-metal or metalloid to those atoms.", "The remaining notes are on the crystal's structure and ground state.", "r²SCAN binds monovalent Cu in oxides too weakly against divalent Cu and the metal, by about 0.1 eV for each Cu atom in our test against measurement. So it makes Cu₂O unstable against CuO and Cu, though the real one is stable.", "r²SCAN puts Cu's and Ag's filled d levels too high, so such a compound's gap is typically 0.8 to 1.5 eV too narrow, and can close."], "caution": "The crystal's structure or ground state is in some doubt; see the notes after the results.", "structure": {"cell": {"a": 5.44, "b": 5.627, "c": 16.625}, "sites": [["Li", "8c", 0.2456, 0, 0.25], ["Cu", "8d", 0.25, 0.1363, 0], ["C", "8e", 0, 0.25, 0.1422], ["O", "8e", 0, 0.25, 0.2207], ["O", "16f", 0.1674, 0.1289, 0.1075]], "relaxed_in": "r²SCAN", "starting_structure": "a calculated one from the Materials Project"}, "values": {"mean_charges_e": {"Li": 0.91, "Cu": 0.63, "C": 2.36, "O": -1.3}, "charges_of_unlike_sites_e": {"O1": -1.4, "O2": -1.25}, "mean_basin_volumes_Å3": {"Li": 3.2, "Cu": 14.5, "C": 2.9, "O": 14.4}}, "ground_state": {"method": "r²SCAN", "program": "our DFT code", "energy_above_hull_meV_per_atom": 56, "magnetic_order": "none"}, "notes_on_the_results": {"notes": ["The remaining notes are on the crystal's structure and ground state.", "Another structure of this formula, one from the Materials Project in space group P2_1/c, lies 21 meV per atom below the crystal."]}, "run_times": {"this_property": ["Our DFT code, r²SCAN single point with Bader charges (24 atoms, 147 k-points): 39 s on 4 vCPUs (Intel Xeon)."]}}